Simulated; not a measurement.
{"material": "amorphous SiO₂/largely crystalline HfO₂ with an oxide layer of Tl, at 10.9×10¹⁴ cations/cm²", "family": "thinner and thicker dipole layers between amorphous silica and largely crystalline hafnia", "design": {"dopant": "Tl", "codopant": null, "share": 50, "cations": 12}, "added_cations_1e14_per_cm2": {"Tl": 10.88}, "method": "Learned potentials made this structure. NEP89 quenched the two films, and PET-MAD relaxed them, and then, with every mass set to 25 u, melted the middle of the stack at 5000 K, held it at 3200 K for 4.5 ps, cooled it to 1400 K in 9 ps and then to 100 K, and relaxed it. r²SCAN at 500 eV (PAW, Γ point, dipole correction) then relaxed it for up to 12 steps, towards 0.12 eV/Å. Atoms tagged 0 stayed where the potentials put them, and those tagged 2 moved as one body. The undoped stacks' and crystalline oxides' values were calculated beforehand in the DFT code, with the same PAW files. A threshold shift is the vacuum step of a blank, which is the same stack with a layer of HfO₂, less this stack's. The blank's layer has as many cations as this one. What HSE06 adds to the blank is taken from a blank with eight. No cell was tested for whether bonds still join the silica to the hafnia.", "check_against_measurements": "At this dose the method failed its check. With La, Al and Y, mean shifts from the blank were 0.37 V off, where predicting no shift gives 0.29, though the three came out in the measured order. From the stack with no layer, which wasn't the check's zero, they were 0.20 V off. The measured values were interpolated or scaled from other doses, and the other elements and quantities are unchecked at this one. No measured shift was compared for Tl.", "limits": "There is no silicon channel, gate metal or fixed charge, and the layer was put at the interface by hand. The potentials have no explicit long-range electrostatics. PET-MAD's energies favour large dipoles more than r²SCAN's do, so it probably exaggerates differences between layers. The slab's free faces can set its gap. The melt's height is fixed by an assumed volume for each oxide, which the added thickness mostly repeats.", "note": "This is one small glass. Its step scatters from glass to glass by 0.6 to 1.2 V, depending on the layer, so only the mean of many is a prediction. A state's shares are as the DFT code divides it among the atoms, and another division would give other shares.", "zero_of_the_shifts": "The blank only adds HfO₂ to HfO₂, which should shift nothing, yet its vacuum step lies 0.41 ± 0.05 V from that of the stack with no layer, for an unknown cause. So the zero of these shifts is unsure by about that much, and those from the blank were mostly more negative than the measured ones.", "threshold_shift_of_all_cells_V": {"mean": -1.462, "standard_error": 0.076, "cells": 119, "mean_from_the_stack_with_no_layer": -1.042}, "r2SCAN": {"vacuum_step_hafnia_less_silica_eV": -0.338, "slab_gap_eV": 2.472, "highest_filled_state_shares": {"O": 0.6, "Si": 0.0, "Hf": 0.04, "Tl": 0.36}, "lowest_empty_state_shares": {"O": 0.29, "Si": 0.0, "Hf": 0.15, "Tl": 0.56}, "threshold_shift_V": -0.73, "largest_force_left_eV_per_angstrom": 0.101, "dopants": {"Tl": {"effective_coordination_number": 2.74, "oxygen_bond_angstrom": 2.537, "share_of_its_oxygens_on_Si": 0.4, "share_of_its_oxygens_on_Hf": 0.68}}, "Si_O_Si_bridges": 45, "oxygens_on_one_Si": 6, "O_O_bonds": 0}, "structure_from_the_learned_potentials": {"cell_angstrom": [10.5, 10.5, 31.0], "elements": "O O Si O Si O Si O O O O Si O Si O O Si O O O O O O Si O O O O Si O O O Si Si Si O O Si O O Si O Si O O Si Si O O Si O Si Si O Si Si O O O O O O O O O O O Si O O Si Si Hf O O Hf O Hf Hf O O O O O O Hf O Hf O O O O O Hf Hf O Hf Hf O O Hf Hf O O Hf Hf Hf O O Hf O Hf O O O O O O Hf Hf O O O Hf O Hf O O O O O O O O O O O O Hf O O O Hf Hf O Tl Tl Tl O O Tl O O Tl Tl Tl Tl Tl Tl Tl O Tl", "tags": "111000110001001010101111110011110111101001001100010100001011100110110101222222112212222211212222122111211211212111222212121211211121111121121121111111111111111111", "positions_angstrom": [[7.252, 3.583, 13.549], [3.37, 5.897, 10.018], [0.28, 6.296, 11.247], [10.055, 2.446, 9.261], [4.059, 4.326, 6.31], [10.076, 6.903, 8.102], [4.835, 6.296, 10.607], [7.753, 1.219, 12.599], [9.13, 8.247, 6.224], [6.52, 6.773, 8.065], [8.006, 0.011, 6.156], [4.78, 9.721, 14.71], [5.602, 4.932, 6.245], [1.937, 6.441, 6.003], [0.978, 7.318, 10.086], [5.473, 0.71, 6.893], [5.673, 6.987, 13.457], [7.048, 4.171, 8.297], [7.026, 7.473, 12.671], [9.766, 10.467, 8.009], [9.06, 0.4, 10.461], [5.425, 7.708, 10.033], [3.925, 0.787, 10.747], [3.908, 1.878, 9.536], [7.332, 3.07, 10.842], [9.55, 7.026, 12.013], [3.003, 5.303, 5.465], [2.064, 6.485, 7.628], [9.022, 0.396, 12.061], [5.269, 2.349, 12.362], [1.277, 4.379, 9.09], [4.656, 6.547, 12.204], [3.913, 1.186, 6.737], [8.28, 7.981, 11.815], [6.382, 3.642, 9.664], [4.714, 0.036, 13.27], [1.432, 6.126, 12.336], [9.46, 9.825, 6.519], [5.725, 4.982, 10.327], [7.665, 1.368, 8.35], [1.809, 9.397, 6.26], [7.986, 8.002, 10.206], [6.841, 5.403, 7.242], [6.835, 9.361, 8.269], [8.759, 9.368, 12.478], [0.264, 3.617, 10.108], [6.793, 7.977, 9.124], [0.389, 10.054, 5.735], [3.007, 0.001, 6.027], [4.114, 1.194, 12.338], [3.948, 2.685, 6.018], [2.862, 4.566, 9.228], [1.074, 7.456, 8.463], [0.328, 6.162, 5.698], [9.141, 1.09, 9.025], [9.542, 6.713, 6.576], [2.612, 1.563, 12.857], [3.537, 4.511, 7.791], [5.391, 2.433, 9.207], [6.026, 10.022, 15.684], [10.016, 4.941, 10.697], [3.166, 1.264, 8.182], [1.465, 8.93, 7.823], [0.929, 2.842, 11.345], [4.827, 8.185, 14.142], [2.218, 7.992, 5.498], [10.45, 0.849, 12.714], [6.915, 2.599, 12.371], [8.254, 5.712, 6.462], [3.233, 3.237, 10.094], [6.946, 0.243, 7.399], [1.046, 2.089, 12.771], [9.763, 8.838, 25.098], [2.759, 2.34, 23.529], [8.008, 4.744, 25.525], [8.012, 0.93, 24.01], [9.758, 2.343, 23.526], [4.51, 0.93, 24.013], [1.281, 3.238, 15.949], [4.352, 10.185, 18.18], [2.76, 7.588, 23.513], [1.011, 9.982, 25.53], [8.047, 1.164, 21.921], [8.014, 9.987, 25.531], [9.762, 5.061, 23.71], [6.262, 8.839, 25.102], [6.26, 10.315, 23.721], [1.013, 6.176, 23.993], [10.145, 3.588, 16.889], [7.969, 3.534, 20.935], [4.508, 9.986, 25.535], [9.428, 6.69, 19.525], [9.766, 7.589, 23.51], [2.762, 3.594, 25.111], [6.261, 3.597, 25.106], [8.009, 2.301, 25.482], [2.746, 2.565, 21.423], [9.76, 3.595, 25.108], [9.763, 10.315, 23.714], [6.011, 5.861, 14.499], [6.203, 9.386, 17.646], [6.218, 7.731, 21.486], [4.512, 2.299, 25.486], [6.187, 9.071, 19.821], [4.409, 10.345, 20.293], [1.011, 0.929, 24.008], [9.701, 2.595, 21.41], [0.991, 3.578, 21.088], [1.011, 7.54, 25.469], [9.572, 7.512, 21.329], [1.012, 4.738, 25.526], [2.923, 7.458, 21.285], [4.544, 8.881, 21.679], [2.797, 1.321, 19.862], [6.261, 5.062, 23.705], [8.014, 7.546, 25.464], [6.256, 2.341, 23.526], [2.763, 5.059, 23.712], [1.004, 0.099, 20.026], [8.012, 6.179, 23.991], [4.507, 3.525, 20.978], [4.513, 4.743, 25.527], [1.004, 1.129, 21.883], [2.761, 8.837, 25.101], [2.134, 5.016, 15.55], [8.029, 10.352, 20.246], [1.007, 2.296, 25.483], [4.457, 1.151, 21.921], [10.006, 9.272, 20.315], [4.647, 6.382, 21.87], [6.263, 7.592, 23.512], [1.252, 1.162, 15.689], [6.134, 7.499, 17.493], [0.989, 6.768, 21.778], [1.19, 10.287, 18.068], [0.728, 3.129, 13.927], [4.515, 7.545, 25.464], [2.469, 9.282, 20.449], [6.264, 2.538, 21.404], [2.761, 10.313, 23.717], [7.887, 6.4, 21.851], [8.044, 10.014, 18.202], [4.512, 6.178, 23.991], [2.658, 0.6, 17.018], [3.408, 9.954, 15.503], [7.447, 5.688, 18.675], [3.051, 4.548, 13.238], [1.016, 6.887, 14.91], [3.065, 6.556, 19.569], [2.832, 2.567, 17.148], [2.518, 8.509, 12.203], [6.256, 1.118, 20.006], [7.944, 8.897, 21.631], [3.543, 7.327, 17.245], [8.309, 2.506, 17.775], [9.898, 8.275, 17.713], [4.254, 4.438, 18.677], [5.432, 3.703, 15.314], [8.521, 5.287, 14.444], [9.619, 0.309, 15.523], [9.675, 1.344, 19.846], [0.899, 5.162, 19.036]]}, "structure_after_r2SCAN": {"cell_angstrom": [10.5, 10.5, 31.0], "elements": "O O Si O Si O Si O O O O Si O Si O O Si O O O O O O Si O O O O Si O O O Si Si Si O O Si O O Si O Si O O Si Si O O Si O Si Si O Si Si O O O O O O O O O O O Si O O Si Si Hf O O Hf O Hf Hf O O O O O O Hf O Hf O O O O O Hf Hf O Hf Hf O O Hf Hf O O Hf Hf Hf O O Hf O Hf O O O O O O Hf Hf O O O Hf O Hf O O O O O O O O O O O O Hf O O O Hf Hf O Tl Tl Tl O O Tl O O Tl Tl Tl Tl Tl Tl Tl O Tl", "tags": "111000110001001010101111110011110111101001001100010100001011100110110101222222112212222211212222122111211211212111222212121211211121111121121121111111111111111111", "positions_angstrom": [[7.251, 3.604, 13.515], [3.368, 5.911, 10.009], [0.254, 6.29, 11.252], [10.055, 2.446, 9.261], [4.059, 4.326, 6.31], [10.076, 6.903, 8.102], [4.833, 6.283, 10.619], [7.788, 1.226, 12.602], [9.13, 8.247, 6.224], [6.52, 6.773, 8.065], [8.006, 0.011, 6.156], [4.562, 9.678, 14.698], [5.602, 4.932, 6.245], [1.937, 6.441, 6.003], [0.956, 7.311, 10.085], [5.473, 0.71, 6.893], [5.657, 7.013, 13.451], [7.048, 4.171, 8.297], [6.967, 7.597, 12.657], [9.766, 10.467, 8.009], [9.04, 0.389, 10.447], [5.43, 7.691, 10.035], [3.908, 0.795, 10.751], [3.903, 1.882, 9.54], [7.334, 3.051, 10.824], [9.49, 6.984, 12.001], [3.003, 5.303, 5.465], [2.064, 6.485, 7.628], [9.048, 0.396, 12.047], [5.289, 2.323, 12.366], [1.288, 4.372, 9.066], [4.673, 6.488, 12.215], [3.913, 1.186, 6.737], [8.264, 7.996, 11.813], [6.374, 3.633, 9.658], [4.629, 0.011, 13.272], [1.392, 6.134, 12.352], [9.46, 9.825, 6.519], [5.717, 4.969, 10.313], [7.665, 1.368, 8.35], [1.809, 9.397, 6.26], [7.988, 8.02, 10.199], [6.841, 5.403, 7.242], [6.835, 9.361, 8.269], [8.813, 9.366, 12.459], [0.279, 3.617, 10.089], [6.793, 7.977, 9.124], [0.389, 10.054, 5.735], [3.007, 0.001, 6.027], [4.106, 1.203, 12.34], [3.948, 2.685, 6.018], [2.869, 4.574, 9.232], [1.074, 7.456, 8.463], [0.328, 6.162, 5.698], [9.141, 1.09, 9.025], [9.542, 6.713, 6.576], [2.632, 1.638, 12.87], [3.537, 4.511, 7.791], [5.39, 2.419, 9.194], [5.727, 10.029, 15.744], [10.022, 4.927, 10.685], [3.166, 1.264, 8.182], [1.465, 8.93, 7.823], [0.978, 2.834, 11.291], [4.702, 8.149, 14.116], [2.218, 7.992, 5.498], [10.488, 0.851, 12.641], [6.926, 2.591, 12.357], [8.254, 5.712, 6.462], [3.258, 3.254, 10.094], [6.946, 0.243, 7.399], [1.06, 2.093, 12.723], [9.176, 8.844, 25.106], [2.172, 2.346, 23.538], [7.421, 4.75, 25.533], [7.424, 0.936, 24.018], [9.17, 2.349, 23.535], [3.923, 0.936, 24.021], [0.847, 3.145, 15.884], [3.795, 10.19, 18.169], [2.172, 7.594, 23.521], [0.424, 9.988, 25.538], [7.469, 1.162, 21.923], [7.427, 9.993, 25.539], [9.174, 5.067, 23.719], [5.674, 8.845, 25.11], [5.672, 10.321, 23.729], [0.426, 6.182, 24.001], [9.524, 3.092, 16.507], [7.416, 3.53, 20.962], [3.92, 9.992, 25.544], [8.946, 6.584, 19.584], [9.179, 7.595, 23.519], [2.174, 3.6, 25.119], [5.673, 3.603, 25.114], [7.422, 2.307, 25.49], [2.18, 2.583, 21.441], [9.172, 3.601, 25.117], [9.175, 10.321, 23.723], [6.094, 5.924, 14.496], [5.639, 9.358, 17.699], [5.619, 7.759, 21.505], [3.925, 2.305, 25.495], [5.61, 9.108, 19.86], [3.819, 10.364, 20.296], [0.424, 0.935, 24.017], [9.166, 2.569, 21.43], [0.419, 3.589, 21.113], [0.424, 7.546, 25.477], [9.021, 7.524, 21.342], [0.424, 4.744, 25.535], [2.325, 7.473, 21.299], [3.944, 8.909, 21.692], [2.226, 1.333, 19.895], [5.674, 5.068, 23.713], [7.427, 7.552, 25.472], [5.669, 2.347, 23.534], [2.176, 5.065, 23.721], [0.451, 0.116, 19.962], [7.424, 6.185, 23.999], [3.941, 3.518, 20.961], [3.925, 4.749, 25.535], [0.406, 1.124, 21.869], [2.174, 8.843, 25.109], [1.47, 5.044, 15.719], [7.471, 10.342, 20.27], [0.42, 2.302, 25.492], [3.895, 1.159, 21.929], [9.46, 9.258, 20.299], [4.06, 6.411, 21.872], [5.676, 7.598, 23.52], [0.922, 1.077, 15.455], [5.381, 7.508, 17.534], [0.413, 6.78, 21.811], [0.682, 10.338, 17.993], [0.685, 3.183, 13.822], [3.927, 7.551, 25.472], [1.89, 9.278, 20.405], [5.675, 2.524, 21.412], [2.174, 10.319, 23.725], [7.302, 6.41, 21.841], [7.512, 9.953, 18.24], [3.924, 6.184, 24.0], [2.197, 0.497, 16.881], [3.13, 9.878, 15.396], [6.867, 5.517, 19.324], [2.844, 4.694, 13.607], [0.719, 7.11, 15.004], [2.417, 6.521, 19.602], [2.356, 2.452, 17.101], [2.423, 8.523, 12.272], [5.684, 1.141, 19.991], [7.381, 8.893, 21.639], [2.983, 7.332, 17.351], [7.706, 2.489, 17.86], [9.287, 8.252, 17.712], [3.701, 4.287, 18.508], [5.482, 3.778, 15.247], [8.581, 5.228, 14.485], [9.145, 0.521, 15.595], [9.114, 1.344, 19.831], [0.41, 5.158, 19.009]]}, "run_times": ["melt and quench of 2 cells with the learned potential PET-MAD, 64 runs (162 atoms): 2,665 to 5,609 s each on 4 vCPUs (AMD EPYC, Intel Xeon).", "r²SCAN relaxation, 119 runs (162 atoms): 107 to 829 s each on 16 vCPUs (AMD EPYC, Intel Xeon).", "HSE06 single point, 4 runs (162 atoms): 426 to 900 s each on 16 vCPUs (AMD EPYC, Intel Xeon)."]}